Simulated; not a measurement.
{"formula": "Bi2Te3", "space_group": "R-3m", "property": "point defect", "of": {"defect": "interstitial Bi"}, "method": {"name": "DD-RSH-CAM supercell at one k-point, with the atoms relaxed from where r²SCAN+rVV10 left them after a search in PBEsol, and corrected for its size, with r²SCAN+rVV10's changes of energy in a larger supercell of 95 atoms", "program": "VASP 6.6.1, with our DFT code for the band gap and the permittivities, and pydefect 0.10.1 for the correction", "known_error": "This sort of defect wasn't checked systematically, but donors' levels deeper than 0.1 eV were 0.4 eV from measured ones on average, and anion vacancies' 0.2 eV; those tests had no larger supercell and no relaxation in the hybrid."}, "notes": ["Charges from +3 to +1 were calculated, in a supercell of 50 atoms whose images lie 11.6 Å apart. There, at one mean-value k-point, away from Γ, VASP relaxed 18 defect structures with PBEsol, and then, with r²SCAN+rVV10, the best at each charge that the defect held. A relaxation stops, often at its first step in the second functional, once it is predicted to gain under 4 meV more in the first or 8 meV in the second, and that gain is counted. One that runs out of steps may have up to 50 meV left. The size correction (after Kumagai and Oba) uses a static permittivity of 23 to 101 by axis.", "Only its likeliest places were calculated, so a lower one may have been missed. Only the nearest neighbours are listed, so longer bonds may be left out.", "The remaining notes are on the crystal's structure and ground state.", "The ground state's two gaps alone don't show whether spin–orbit coupling has inverted the bands.", "Without spin–orbit coupling, the gap in r²SCAN+rVV10 of a compound of Pb, Bi or Po can be far wider than the real one, as it is in PbTe and Bi₂Te₃.", "With spin–orbit coupling a gap in r²SCAN+rVV10 is usually too narrow, unless the bands are inverted, so it needn't be nearer the real one than the gap without."], "caution": "Some of these results are doubtful; see the notes after them.", "structure": {"cell": {"a": 4.393, "c": 31.468}, "sites": [["Bi", "6c", 0, 0, 0.3982], ["Te", "3a", 0, 0, 0], ["Te", "6c", 0, 0, 0.2141]], "relaxed_in": "r²SCAN+rVV10", "starting_structure": "a measured one from the Crystallography Open Database"}, "values": {"host_band_gap_eV": 0.72, "stable_charges": null, "transition_levels": [{"charges": "+3/+1", "above_valence_band_eV": 0.65, "below_conduction_band_eV": 0.07}, {"charges": "+1/0", "above_valence_band_eV": null, "below_conduction_band_eV": null}]}, "ground_state": {"method": "r²SCAN+rVV10", "program": "our DFT code", "energy_above_hull_meV_per_atom": 0, "magnetic_order": "none"}, "notes_on_the_results": {"notes": ["VASP then relaxed the perfect cell and two of the defect's structures in DD-RSH-CAM, on the same lattice but without dispersion forces. The perfect cell's atoms moved by up to 0.03 Å, which gained 0.02 eV, and the defect's structures were given the same moves beforehand. The valence-band top is the perfect cell's highest level, moved by r²SCAN's step from its k-point to the true top. The gap of 0.72 eV is DD-RSH-CAM's by our DFT code on r²SCAN's structure, plus the 0.01 eV by which relaxing widened it at the cell's k-point. These values leave out spin–orbit coupling, which narrows the ground state's gap by 0.63 eV. DD-RSH-CAM's share of exact exchange falls from 100% at short range to 4% at long range, which is the inverse of the crystal's electronic permittivity, and is half way between at 0.4 Å.", "The study in r²SCAN has these doubts. No charge more negative than +1 was calculated. The defect may rearrange again to take more carriers, so which of those are stable isn't known. The hybrid started only from its structures, so a level beside a charge of 0 isn't settled here either.", "With r²SCAN+rVV10, VASP also relaxed the states that are stable or nearly so in a larger supercell, of 95 atoms whose images lie 15.2 Å apart, and corrected them likewise. That changed their energies by +0.26 eV at +3 and +0.03 eV at +1. DD-RSH-CAM wasn't run in that cell, and its energies at those charges are given the same changes.", "As the Fermi level rises through the gap, the defect's charge seems to go from +3 to +1, then 0. (+3/+1) lies 0.65 eV above the valence-band top and 0.07 eV below the conduction-band bottom. It takes more than one electron at once, but there the charge +2 lies 0.06 eV higher by a hydrogen-like estimate, so near that a negative U isn't shown. (+1/0) is shallow: no supercell had that charge, and a hydrogen-like model with a calculated band mass of 0.18 free-electron masses binds it by under 0.01 eV. No negative state was found to be stable in the gap.", "Counting from the valence-band top, the study from r²SCAN+rVV10's energies, in HSE06's gap of 0.9 eV, has (+3/+1) at 0.74 eV; (+1/0) shallow, under 0.01 eV from the conduction-band bottom by a hydrogen-like model. That puts (+3/+1) 0.12 eV below HSE06's conduction-band bottom. Not all of that study's levels are settled.", "At a charge of +3, it has 6 Te at 3.07 Å and 2 Bi at 3.58 Å. At a charge of +1, it has 5 Te at 2.93 to 3.25 Å and 1 Bi at 3.02 Å, and one Te atom has moved 0.9 Å away from it.", "The defect's own relaxation in DD-RSH-CAM gained 0.01 eV at +3 and 0.01 eV at +1.", "No run was made at a charge of 0, so a deeper state there isn't ruled out. No run was made at a negative charge, since the search stops where PBEsol shows no level of the defect's own for more electrons, so such a state isn't ruled out.", "The remaining notes are on the crystal's structure and ground state.", "Learned potentials relaxed some other structures of this formula and put them higher, and DFT didn't calculate them, so one may still be lower."]}, "run_times": {"this_property": ["Our DFT code, r²SCAN DFPT permittivity and Born charges with their ground state (5 atoms, 338 k-points, 1,352-point k-mesh for the density and further k-points of its own for the field's response): 90 s on 4 vCPUs (AMD EPYC 9R45).", "Our DFT code, RPA@r²SCAN dielectric matrix at one q-point with its ground state (5 atoms, 4 k-points, 731 empty bands, 150 eV screening cutoff): 7 s on 16 vCPUs (AMD EPYC).", "Our DFT code, DD-RSH-CAM single point (5 atoms, 100 k-points): 30 s on 16 vCPUs (AMD EPYC).", "Our DFT code, DD-RSH-CAM's screened stand-in single point with band energies (5 atoms, 100 k-points, bands at 6 k-points): 78 s on 16 vCPUs (AMD EPYC).", "Our DFT code, r²SCAN single point, 2 runs (5 atoms): 4 s (64 k-points) and 5 s (338 k-points) on 4 vCPUs (AMD EPYC).", "Our DFT code, r²SCAN single point with band energies, 3 runs (5 atoms): from 5 s (144 k-points, bands at 23 k-points) to 10 s (144 k-points, bands at 94 k-points) on 4 vCPUs (AMD EPYC), summing to 21 s.", "Our DFT code, HSE06 single point with band energies (5 atoms, 100 k-points, bands at 6 k-points): 66 s on 16 vCPUs (AMD EPYC).", "Our DFT code, r²SCAN DFPT Γ-point phonons, permittivity and Born charges with their ground state (5 atoms, 338 k-points, 3,136-point k-mesh for the density and further k-points of its own for the field's response): 84 s on 16 vCPUs (AMD EPYC).", "pydefect, finite-size charge corrections, 24 runs: 2 to 3 s each on 4 vCPUs, summing to 55 s.", "Its runs, timed or not, include those on the perfect crystal, and the semilocal search for the defect's structures."]}}